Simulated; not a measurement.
{"formula": "SrGeOS", "space_group": "Pbcm", "property": "lattice thermal conductivity", "of": {"temperature_K": 300}, "method": {"name": "the phonons' Boltzmann equation with three-phonon, four-phonon and isotope scattering, and wave-like tunnelling between branches, on forces from r²SCAN", "program": "The DFT code, phono3py 4.13 and FourPhonon 1.3, with our own scripts for the force constants", "known_error": "In our test of r²SCAN near 300 K on 44 crystals that are bonded in three dimensions, it lay typically 13% above single crystals' measured values and 50% above polycrystals', and one in ten was off by a factor of 2."}, "notes": ["The crystal is taken as perfectly ordered, and any mixing of its elements on one kind of site, as in a solid solution, would usually lower the conductivity, and greatly if their masses differ widely.", "The conductivity is a mean over directions, for the perfect lattice as it is at 0 K, whether or not that survives to this temperature.", "The force constants were fitted to the forces in 86 randomly displaced supercells, with Born charges found by perturbation theory with r²SCAN.", "The strongest bonds set the cubic forces' share, which says little of a loosely held atom.", "The carriers' medians are weighted by the heat that each mode carries, and that of the free path needn't be the product of the other two. These medians follow whichever modes still carry the heat, so more scattering can raise them.", "The carriers' speed along a direction is only its part that way, and the figures that name no direction are of the mean.", "Branches are counted from the lowest at each wavevector.", "The phonons' mesh has 441 wavevectors, and a listed mode's share of the heat is that of all its equivalent wavevectors together. The modes nearest Γ also stand for the longer waves that the mesh misses, so their shares, and those of the lowest frequencies, depend on the mesh.", "Tunnelling between branches is in the conductivity, and is left out of the shares of the heat and of the medians.", "Wavevectors q are in the reciprocal axes of the conventional cell.", "The remaining notes are on the crystal's structure and ground state.", "The gap in r²SCAN is typically 20 to 30% too narrow, by our tests."], "values": {"conductivity_W_per_m_K": 5.3, "conductivity_by_axis_W_per_m_K": {"a": 2.3, "b": 3.9, "c": 9.6}, "isotopically_pure_conductivity_W_per_m_K": 5.3, "conductivity_in_100_nm_grains_W_per_m_K": 3.4, "conductivity_by_axis_within_one_100_nm_grain_W_per_m_K": {"a": 1.2, "b": 2.2, "c": 6.6}, "frequency_below_which_heat_is_carried_in_100_nm_grains_cm-1": {"50%": 64, "90%": 169}, "percent_of_heat_by_the_lowest_three_branches_in_100_nm_grains": 52, "lattice_thermal_diffusivity_mm2_per_s": 3.1, "isochoric_heat_capacity_MJ_per_m3_K": 1.69, "heat_carriers": {"median_free_path_nm": 41, "median_speed_km_per_s": 2.2, "median_lifetime_ps": 16, "percent_of_heat_capacity_that_carries_half_the_heat": 1.4}, "heat_carriers_along_the_best_direction": {"median_speed_km_per_s": 2.1, "median_lifetime_ps": 12, "percent_of_heat_capacity_that_carries_half_the_heat": 1.4}, "heat_carriers_along_the_worst_direction": {"median_speed_km_per_s": 1.6, "median_lifetime_ps": 23, "percent_of_heat_capacity_that_carries_half_the_heat": 0.19}, "frequency_below_which_heat_is_carried_cm-1": {"50%": 49, "90%": 119}, "percent_of_heat_by_frequency_cm-1": {"0 to 25": 21, "25 to 50": 33, "50 to 75": 23, "75 to 100": 8, "100 to 125": 6, "125 to 150": 2, "150 to 175": 1, "175 to 200": 1, "200 to 225": 1, "over 225": 5}, "percent_of_heat_by_branch": {"1": 24, "2": 24, "3": 18, "4": 3, "5": 5, "6": 7, "7 to 48": 20}, "modes_that_carry_the_most_heat": [{"branch": 2, "at": "q = (1/7, 0, 0)", "equivalent_wavevectors": 2, "frequency_cm-1": 11, "speed_km_per_s": 1.8, "lifetime_ps": 570, "percent_of_heat": 3.4}, {"branch": 3, "at": "q = (1/7, 1/7, 1/9)", "equivalent_wavevectors": 8, "frequency_cm-1": 49, "speed_km_per_s": 4.5, "lifetime_ps": 23, "percent_of_heat": 2.8}, {"branch": 3, "at": "q = (1/7, 0, 1/9)", "equivalent_wavevectors": 4, "frequency_cm-1": 42, "speed_km_per_s": 5.6, "lifetime_ps": 26, "percent_of_heat": 2.7}, {"branch": 1, "at": "q = (0, 0, 1/9)", "equivalent_wavevectors": 2, "frequency_cm-1": 13, "speed_km_per_s": 2.1, "lifetime_ps": 280, "percent_of_heat": 2.6}, {"branch": 2, "at": "q = (1/7, 1/7, 0)", "equivalent_wavevectors": 4, "frequency_cm-1": 22, "speed_km_per_s": 2.7, "lifetime_ps": 100, "percent_of_heat": 2.5}, {"branch": 2, "at": "q = (0, 1/7, 0)", "equivalent_wavevectors": 2, "frequency_cm-1": 20, "speed_km_per_s": 3.0, "lifetime_ps": 120, "percent_of_heat": 2.2}, {"branch": 3, "at": "q = (0, 1/7, 1/9)", "equivalent_wavevectors": 4, "frequency_cm-1": 47, "speed_km_per_s": 5.2, "lifetime_ps": 22, "percent_of_heat": 2.0}, {"branch": 1, "at": "q = (1/7, 0, 1/9)", "equivalent_wavevectors": 4, "frequency_cm-1": 22, "speed_km_per_s": 2.8, "lifetime_ps": 72, "percent_of_heat": 1.9}], "heat_capacity_weighted_anharmonic_linewidth_percent_of_frequency": 2.0, "cubic_forces_at_classical_thermal_displacements_percent_of_harmonic": 18, "four_phonon_percent_of_heat_carrying_phonons_scattering": 6, "tunnelling_percent_of_conductivity": 3}, "structure": {"cell": {"a": 8.048, "b": 7.515, "c": 5.763}, "sites": [["Sr", "4d", 0.1869, 0.0075, 0.25], ["Ge", "4d", 0.4031, 0.6171, 0.25], ["O", "4c", 0.6909, 0.25, 0], ["S", "4d", 0.1776, 0.4137, 0.25]], "relaxed_in": "r²SCAN", "starting_structure": "a calculated one from the Open Quantum Materials Database"}, "ground_state": {"method": "r²SCAN", "program": "dft", "energy_above_hull_meV_per_atom": 105, "magnetic_order": "none"}, "notes_on_the_results": {"notes": ["The conductivity would be 6% higher without four-phonon scattering, and 1% lower in the relaxation-time approximation.", "Our own correction for the longest sound waves, which phono3py's mesh samples poorly, gives 12% of the conductivity.", "The grains' walls are taken to scatter every phonon. The conductivity in grains includes 0.17 W/(m K) of tunnelling, which was calculated again with the walls' scattering added to the modes' widths. The values by axis within one grain include tunnelling.", "Tunnelling isn't calculated again for the mean values without four-phonon scattering and with one isotope of each element, but is held at 0.16 W/(m K).", "By the fitted force constants, the lowest optical mode at Γ is 53 cm⁻¹, moving the atoms mostly along b, with 43% of its kinetic energy on Ge, 39% on Sr and 12% on S; and the lowest mode of the waves that double the cell, at q = (1/2, 0, 0), is 28 cm⁻¹, moving the atoms mostly along c, with 43% of its kinetic energy on Sr, 35% on Ge and 16% on S. Under 40 cm⁻¹ the fit can be off by tens of cm⁻¹, and can hide a weak instability. A mode can be low because its atoms are heavy, so these shares needn't show which atom is held most loosely.", "A separate calculation of its harmonic spectrum, by frozen waves, found no imaginary mode at its own wavevectors."]}, "run_times": {"this_property": ["Drawing of randomly displaced supercells: 2 s on 4 vCPUs (AMD EPYC).", "r²SCAN single point, 78 runs: from 6 s (80 atoms, 2 k-points) to 42 s (80 atoms, 6 k-points) on 16 vCPUs, summing to 20 min.", "r²SCAN single point, 12 runs: from 17 s to 27 s (both of those: 48 atoms, 4 k-points) on 4 vCPUs (Intel Xeon), summing to 3.9 min.", "r²SCAN DFPT permittivity and Born charges with their ground state (16 atoms, 48 k-points, further k-points of its own for the field's response): 54 s on 16 vCPUs (Intel Xeon).", "phono3py and FourPhonon, phonon Boltzmann transport with three-phonon scattering and randomly sampled four-phonon processes, after a fit of force constants to given forces (16 atoms, 441 three-phonon q-points): 2.4 min on 16 vCPUs (Intel Xeon).", "Together these used 6.6 vCPU-hours."]}}